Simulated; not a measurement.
{"formula": "GaP0.625As0.375", "space_group": "P6_3mc", "property": "random alloy", "of": {"alloy": "GaP1-xAsx", "x": 0.375}, "method": {"name": "r²SCAN on a special quasirandom cell of 112 atoms, at 0 K and without the entropy of mixing; the gap is HSE06's without spin–orbit coupling, self-consistent on one k-point, plus what a dense mesh adds in the end members, and with degenerate band edges averaged", "program": "The DFT code, and icet 4.0 for the arrangement", "known_error": "In our tests on 14 alloys of tetrahedral semiconductors, the gap (with spin–orbit coupling, where that was calculated) was on average 0.2 eV narrower than the measured one (mostly at low temperature); outside the nitrides the bowing was on average 0.1 eV off, and usually too small; and six alloys' interaction parameters lay on average 0.03 eV from those fitted to phase diagrams, usually above."}, "notes": ["A point with no name holds a band edge of an end member, and in the alloy may lie on a valley's slope.", "The distances are means over each shared site's 4 nearest atoms.", "Coordinates of k are in the reciprocal axes of the conventional cell."], "values": {"band_gap_eV": 1.87, "band_gap_with_spin_orbit_eV": 1.81, "gap_type": "direct", "valence_top_at": "Γ", "conduction_bottom_at": "Γ", "gaps_to_the_conduction_edge_at_other_points_eV": {"near k = (0.45, 0, 0.33)": 2.01, "M": 2.08}, "end_members_gaps_in_this_structure_eV": {"GaP": 2.17, "GaAs": 1.35}, "mixing_energy_meV_per_atom": 5.8, "interaction_parameter_eV_per_shared_site": 0.049, "formation_energy_eV_per_atom": -0.483, "density_g_per_cm3": 4.6, "volume_Å3_per_atom": 21.14, "volume_above_vegards_law_percent": -0.1, "mean_nearest_neighbour_distances_Å": {"Ga–P": 2.37, "Ga–As": 2.44}}, "structure": {"cell": {"a": 3.897, "c": 6.43}, "sites": [["Ga", "2b", "1/3", "2/3", 0], [{"P": 0.625, "As": 0.375}, "2b", "1/3", "2/3", 0.3738]], "relaxed_in": "r²SCAN", "starting_structure": "one between the relaxed GaP and GaAs, both begun in the structure of GaP, which is a calculated one from the Open Quantum Materials Database"}, "ground_state": {"method": "r²SCAN", "program": "dft", "energy_above_hull_meV_per_atom": 16}, "notes_on_the_results": {"notes": ["The gap with spin–orbit coupling is HSE06's, less the 0.06 eV that the coupling takes from r²SCAN's gap in this cell.", "Among measured and predicted phases the hull is of GaP (F-43m) and GaAs (F-43m), and lies 10 meV per atom below the end members in this structure, from which the mixing energy is taken.", "The structure is the supercell's average, in GaP's symmetry, and the atoms lie up to 0.10 Å from its sites. A learned potential took the relaxation's first steps, and DFT finished it.", "The formation energy is relative to α-Ga, black As (not its usual form) and black P (measured enthalpies usually start from red P or else from white P, which lies higher)."]}, "run_times": {"this_property": ["r²SCAN single point, 2 runs (4 atoms): 3 s (600 k-points) and 4 s (144 k-points, spin-polarised) on 4 vCPUs.", "r²SCAN relaxation (4 atoms, 144 k-points, 4 steps): 3 s on 4 vCPUs (Intel Xeon 6975P-C).", "r²SCAN single point with band energies, 3 runs (4 atoms, 144 k-points): from 8 s (bands at 88 k-points) to 8 s (bands at 15 k-points) on 4 vCPUs, summing to 24 s.", "The learned potential PET-MAD, first guess at the structure, which DFT may not use (4 atoms): 12 s on 4 vCPUs (AMD EPYC).", "r²SCAN single point, 4 runs (4 atoms): from 7 s (144 k-points, spin-polarised) to 15 s (224 k-points) on 4 vCPUs (Intel Xeon), summing to 39 s.", "r²SCAN relaxation (4 atoms, 320 k-points, 4 steps): 7 s on 4 vCPUs (Intel Xeon).", "r²SCAN relaxation (112 atoms, 2×2×2 k-mesh, 4 steps): 2.3 min on 16 vCPUs (Intel Xeon).", "r²SCAN single point with band energies, 4 runs (4 atoms): from 4 s (28 k-points, bands at 3 k-points) to 7 s (320 k-points, bands at 128 k-points) on 4 vCPUs (Intel Xeon), summing to 22 s.", "r²SCAN single point with band energies (112 atoms, 1 k-point, bands at 10 k-points): 74 s on 16 vCPUs (Intel Xeon).", "The learned potential PET-MAD, relaxations of the shaken end members, with the choice of their supercell (112 atoms): 56 s on 4 vCPUs (AMD EPYC).", "HSE06 single point with band energies, 4 runs (4 atoms, bands at 3 k-points): from 8 s (28 k-points) to 34 s (196 k-points) on 16 vCPUs, summing to 80 s.", "icet and the learned potential PET-MAD, search for a special quasirandom structure, and its relaxation to start DFT from (112 atoms): 46 s on 4 vCPUs (AMD EPYC).", "r²SCAN+SOC single point with band energies, 2 runs (4 atoms, 28 k-points, bands at 3 k-points): 10 to 14 s each on 4 vCPUs (Intel Xeon).", "r²SCAN+SOC single point with band energies (112 atoms, 1 k-point, bands at 1 k-point): 2.1 min on 16 vCPUs (Intel Xeon).", "HSE06 single point with unfolded bands (112 atoms, 1 k-point, bands at 3 k-points): 29 min on 32 vCPUs (Intel Xeon).", "Together these used 18 vCPU-hours.", "Its runs, timed or not, include those on its pure end members."]}}